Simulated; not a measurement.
{"formula": "Rb2ThCl4F2", "space_group": "C2/m", "property": "effective masses", "method": {"name": "r²SCAN+rVV10 without spin–orbit coupling or phonons, as the bare bands' conductivity masses, averaged over each edge's carriers at 300 K", "program": "The DFT code and BoltzTraP2 26.3.1"}, "notes": ["A carrier's mass is the harmonic mean over directions.", "The distance to the next band is the least at one k-point, among the states within 0.1 eV of the edge.", "A density-of-states mass gives the effective density of states at 300 K, and can lie under the conductivity mass where a band isn't parabolic.", "In reality an actinide's 5f bands are much changed by spin–orbit coupling and by correlation, which are left out, so the figures for any edge that is made of them are only a rough guide.", "Coordinates of k are in the reciprocal axes of the conventional cell.", "The remaining notes are on the crystal's structure and ground state.", "The gap of a halide in r²SCAN+rVV10 is typically 25 to 35% too narrow, by our tests."], "caution": "Some of these results are doubtful; see the notes after them.", "values": {"electron_mass_mₑ": 12, "electron_masses_by_direction_mₑ": {"along b": 8.1, "along [10−1]": 12, "at 23° from the normal to the ab plane": 18}, "electron_density_of_states_mass_mₑ": 9.5, "effective_density_of_conduction_states_at_300_K_per_cm3": 7.4e+20, "conduction_bottom_at": "near k = (0.33, 0, 0.17)", "distance_to_the_next_conduction_band_eV": 0.01, "hole_mass_mₑ": 2.5, "hole_masses_by_direction_mₑ": {"at 20° from [101]": 1.1, "at 19° from [10−1]": 7.4, "along b": 8.7}, "hole_density_of_states_mass_mₑ": 3.6, "effective_density_of_valence_states_at_300_K_per_cm3": 1.7e+20, "valence_top_at": "zone-boundary point k = (0, 0, 0.5)", "distance_to_the_next_valence_band_eV": 0.12}, "structure": {"cell": {"a": 11.575, "b": 7.648, "c": 5.594, "beta": 100.1}, "sites": [["Rb", "4i", 0.3361, 0, 0.6818], ["Th", "2a", 0, 0, 0], ["Cl", "8j", 0.1076, 0.2613, 0.7891], ["F", "4i", 0.1451, 0, 0.2983]], "relaxed_in": "r²SCAN+rVV10", "starting_structure": "a calculated one, made by putting other elements into a structure from the Materials Project or the Crystallography Open Database and relaxing it with the learned potential PET-OMat"}, "ground_state": {"method": "r²SCAN+rVV10", "program": "dft", "energy_above_hull_meV_per_atom": 70, "magnetic_order": "none"}, "notes_on_the_results": {"notes": ["HSE06 puts the conduction bottom at Γ, so the electrons' masses may differ from these."], "on_the_method": {"known_error": "We have no test on bands as narrow as its electrons', whose masses depend strongly on the functional, and whose real carriers often hop as small polarons."}}, "run_times": {"this_property": ["r²SCAN+rVV10 single point with band energies, 5 runs (9 atoms, 36 k-points): from 8 s (bands at 67 k-points) to 13 s (bands at 320 k-points) on 16 vCPUs (Intel Xeon), summing to 50 s.", "r²SCAN+rVV10 single point with band energies (9 atoms, 36 k-points, bands at 1 k-point): 5 s on 4 vCPUs (Intel Xeon).", "BoltzTraP2, band interpolation and Boltzmann transport (9 atoms, 9 bands, 589 irreducible k-points): 7 s on 4 vCPUs (AMD EPYC).", "Together these used 14 vCPU-minutes."]}}